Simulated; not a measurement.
{"formula": "(NH4)2Fe(SO4)2·6H2O", "space_group": "P2_1/c", "property": "relaxed structure and formation energy", "method": {"name": "r²SCAN+U+rVV10 (U = 2.5 eV on Fe)", "program": "dft", "known_error": "On molecular and organic crystals with hydrogen in our tests, none with a Hubbard U, it put 14 formation energies 0.1 eV per atom below their measured enthalpies, and made volumes 5% too small, on average. Its competing phases and elements may have used any of our builds. Put on one zero, their energies agreed within 0.13 meV per atom in nine of ten, but about one magnetic run in fifty ended in another state."}, "notes": ["A learned potential took the relaxation's first steps, and DFT finished it. No distortion of lower symmetry was looked for, except any that an order of spins or orbitals brings, so the crystal may be unstable against one.", "The hull is built from a list of measured and predicted phases of these elements, in the same method. Most of those were relaxed by a learned potential and then loosely by DFT, which in a few left the potential's cell as it was.", "The energies of the metals with a U, and of O₂, F₂ and Cl₂, each have a shift that is fitted to measured formation enthalpies.", "The formation energy leaves out zero-point energy, which matters with so much hydrogen, and in our tests those of compounds rich in N–H bonds lay 0.06 to 0.19 eV per atom below their measured enthalpies.", "A label such as H1 counts that element's sites, in the structure's order.", "Our list of phases has no other structure of this formula, so none was compared.", "In our tests on oxides, the gap in r²SCAN with a U missed measured ones by 0.5 eV on average, and was about as often too wide as too narrow.", "r²SCAN+U+rVV10 can choose the wrong magnetic order, or give one to a crystal that really has none."], "caution": "Some of these results are doubtful; see the notes after them.", "values": {"formation_energy_eV_per_atom": -1.121, "energy_above_hull_meV_per_atom": 0, "band_gap_eV": 3.46, "gap_is_direct": false, "least_direct_gap_eV": 3.49, "density_g_per_cm3": 1.96, "volume_Å3_per_atom": 8.53, "magnetic_order": "ferromagnetic", "kind_of_order_is_decided_in_this_method": false, "net_moment_μB_per_formula_unit": 4.0, "dimensions_of_bonding": 0, "is_polar": false, "nearest_neighbours_Å": {"H–O": 0.98, "N–H": 1.02, "S–O": 1.47, "Fe–O": 2.1}, "neighbours": {"N": "4 H (1 at 1.02 and 3 at 1.03 Å)", "H1, H2 and H6": "1 O at 0.98 to 0.99 Å, facing 1 O at 1.68 to 1.74 Å (O–H···O 169 to 177°)", "H3, H5 and H7": "1 O at 0.98 Å, facing 1 O at 1.76 to 1.85 Å (O–H···O 162 to 170°)", "H4, H8 and H10": "1 N at 1.03 Å, facing 1 O at 1.80 to 1.90 Å (N–H···O 158 to 173°)", "H9": "1 N at 1.02 Å, facing 1 O at 2.01 Å (N–H···O 155°)", "Fe": "6 O (2 at 2.10, 2 at 2.13 and 2 at 2.16 Å) [FeO₆ octahedron]", "S": "4 O (1 at 1.47 and 3 at 1.49 Å)", "O1, O3 and O5": "2 H at 0.98 to 0.99 Å (105 to 107° apart) and 1 Fe at 2.10 to 2.16 Å", "O2, O4, O6 and O7": "1 S at 1.47 to 1.49 Å"}, "lowest_mixture_of_other_formulas": [{"formula": "FeSO4·7H2O", "space_group": "P2_1/c", "share_of_atoms": 0.577, "formation_energy_eV_per_atom": -1.216}, {"formula": "(NH4)2SO4", "space_group": "Pna2_1", "share_of_atoms": 0.385, "formation_energy_eV_per_atom": -0.934, "structure_is_from": "the Materials Project"}, {"formula": "FeSO4·H2O", "space_group": "C2/c", "share_of_atoms": 0.038, "formation_energy_eV_per_atom": -1.474}], "energy_above_that_mixture_meV_per_atom": -3}, "measured": ["Measured at 4 K: a = 6.305 Å, b = 12.405 Å, c = 9.167 Å and β = 106.71° (Figgis et al., Acta Crystallographica C, 1989; COD 9011369). The relaxed volume is 3.2% smaller. In the measured cell, the relaxed fractional coordinates put every atom within 0.10 Å of its measured place.", "Measured: density 1.86 g/cm³ (monoclinic).", "Measured: density 1.864 g/cm³ (mohrite).", "Measured: formation enthalpy -3922 kJ/mol for Fe(NH4)2(SO4)2(H2O)6 (monoclinic).", "Measured: volume 9.03 Å³/atom (diffraction).", "Measured: volume 8.80 Å³/atom (diffraction)."], "structure": {"cell": {"a": 6.25, "b": 12.287, "c": 9.055, "beta": 106.99}, "sites": [["N", "4e", 0.3549, 0.1597, 0.6443], ["H", "4e", 0.0051, 0.6922, 0.6452], ["H", "4e", 0.0626, 0.5994, 0.7712], ["H", "4e", 0.1005, 0.1188, 0.2659], ["H", "4e", 0.1923, 0.1692, 0.5768], ["H", "4e", 0.3235, 0.0903, 0.2264], ["H", "4e", 0.3277, 0.6494, 0.5258], ["H", "4e", 0.3445, 0.5602, 0.4079], ["H", "4e", 0.3788, 0.0793, 0.679], ["H", "4e", 0.3889, 0.2098, 0.7387], ["H", "4e", 0.4565, 0.1794, 0.5766], ["Fe", "2a", 0, 0, 0], ["S", "4e", 0.265, 0.6279, 0.0844], ["O", "4e", 0.0309, 0.1172, 0.8341], ["O", "4e", 0.0545, 0.6729, 0.1046], ["O", "4e", 0.1671, 0.1122, 0.1813], ["O", "4e", 0.2187, 0.5583, 0.9471], ["O", "4e", 0.3079, 0.571, 0.5051], ["O", "4e", 0.3847, 0.5635, 0.2235], ["O", "4e", 0.4134, 0.7201, 0.07]], "relaxed_in": "r²SCAN+U+rVV10 (U = 2.5 eV on Fe)", "before_relaxation": {"source": "a measured one from the Crystallography Open Database", "space_group": "P2_1/c", "cell": {"a": 6.305, "b": 12.405, "c": 9.167, "beta": 106.71}, "sites": [["N", "4e", 0.3518, 0.1597, 0.6362], ["H", "4e", 0.0063, 0.6912, 0.6449], ["H", "4e", 0.0589, 0.6001, 0.7684], ["H", "4e", 0.1005, 0.1174, 0.2606], ["H", "4e", 0.1922, 0.1701, 0.5704], ["H", "4e", 0.3245, 0.0878, 0.2268], ["H", "4e", 0.3285, 0.6473, 0.525], ["H", "4e", 0.3411, 0.561, 0.4044], ["H", "4e", 0.3729, 0.0801, 0.67], ["H", "4e", 0.3883, 0.2084, 0.7295], ["H", "4e", 0.4534, 0.1779, 0.5698], ["Fe", "2a", 0, 0, 0], ["S", "4e", 0.2651, 0.63, 0.0874], ["O", "4e", 0.0298, 0.1171, 0.8357], ["O", "4e", 0.057, 0.6726, 0.1102], ["O", "4e", 0.1704, 0.1075, 0.1799], ["O", "4e", 0.2193, 0.5662, 0.9474], ["O", "4e", 0.3023, 0.5707, 0.4994], ["O", "4e", 0.381, 0.5622, 0.2198], ["O", "4e", 0.4132, 0.7217, 0.0791]]}}, "notes_on_the_results": {"notes": ["The lowest orders that were compared lie within 1 meV per magnetic atom of each other, so in this method the crystal would order only below about 10 K, if at all, unless other pairs of spins couple more strongly.", "The strongest bonds, judged by their lengths, form separate FeO₆H₁₂, NH₄ and SO₄ groups, and the shortest contact between those is H–O at 1.68 Å. Between atoms other than H it is O–O at 2.67 Å.", "The formation energy is relative to N₂ molecules, H₂ molecules, Fe's fitted energy, orthorhombic S₈ and O₂'s fitted energy.", "The relaxed crystal is itself among the listed phases, one from the Materials Project, and the Materials Project or the COD lists a sample in its space group.", "The magnetic order is undecided, since the lowest states are too close to rank with confidence.", "Occupations of the d shells' natural orbitals, out of 1 for each spin, with U = 2.5 eV on Fe: Fe, majority 1.00 × 5 and minority 0.99, 0.10, 0.08, 0.02 × 2.", "The electrons with a U may settle in several states, and this is the lowest that a search found in this cell.", "The band gap runs from the top of the valence bands at the zone-boundary point k = (0.5, 0, −0.5) in the minority spin to the bottom of the conduction bands at Γ in the other. The least direct gap within one spin lies at Γ. Here k is in the reciprocal axes of the conventional cell."]}, "run_times": {"relaxation_and_ground_state": ["The learned potential PET-OMat, first guess at the structure, which DFT may not use (78 atoms): 30 s on 4 vCPUs (AMD EPYC).", "r²SCAN+U+rVV10 single point, 13 runs: from 12 s (78 atoms, 20 k-points, light settings) to 2.2 min (156 atoms, 8 k-points, spin-polarised, light settings) on 16 vCPUs (Intel Xeon), summing to 15 min.", "r²SCAN+U+rVV10 search for the lowest filling of the orbitals, 2 runs (78 atoms, 6 k-points, spin-polarised, light settings): 3.4 to 5.5 min each on 16 vCPUs (Intel Xeon).", "r²SCAN+U+rVV10 relaxation, 3 runs (78 atoms, spin-polarised): from 90 s (60 k-points, 2 steps) to 5.3 min (12 k-points, 11 steps) on 16 vCPUs, summing to 11 min.", "r²SCAN+U+rVV10 single point with band energies, 2 runs (78 atoms, 60 k-points, spin-polarised): 90 s (bands at 27 k-points) and 1.8 min (bands at 69 k-points) on 16 vCPUs (Intel Xeon).", "Together these used 10 vCPU-hours."]}}